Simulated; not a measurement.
{"formula": "Ga2AsP", "space_group": "P-4m2", "property": "Seebeck coefficient against doping and temperature", "of": {"carriers": "holes"}, "method": {"name": "Boltzmann equation at a constant relaxation time, on HSE06's bands with spin–orbit coupling, as our own script fitted them to its levels and r²SCAN's", "program": "The DFT code and BoltzTraP2 26.3.1"}, "notes": ["Each mass is that of one parabolic band with as many holes and the same conductivity or Seebeck coefficient.", "The values without an axis are for grains of all orientations side by side.", "While one sign of carrier conducts, the coefficient depends on how the relaxation time changes with energy, and not on its length. The second set of values has scattering in proportion to the density of states, which in doped crystals missed measurements by more, nearly always falling short, and sometimes had the wrong sign.", "Doping only moves the Fermi level in the static crystal's bands, which is crude at 10²¹ per cm³. Phonon drag and polarons are left out, and whether the crystal can be so doped or so heated isn't calculated.", "The remaining notes are on the crystal's structure and ground state.", "The gap in r²SCAN is typically 20 to 30% too narrow, by our tests."], "caution": "Some of these results are doubtful; see the notes after them.", "values": {"net_doping_per_cm3": [1e+18, 1e+19, 1e+20, 1e+21], "seebeck_coefficient_microvolt_per_K": {"300 K": [446, 258, 111, 39], "600 K": [569, 374, 197, 76], "900 K": [642, 445, 257, 108]}, "seebeck_coefficient_with_scattering_by_density_of_states_microvolt_per_K": {"300 K": [339, 169, 57, 21], "600 K": [472, 280, 121, 42], "900 K": [547, 351, 174, 62]}, "seebeck_coefficient_by_axis_microvolt_per_K": {"a": {"300 K": [443, 257, 111, 39], "600 K": [568, 373, 196, 76], "900 K": [641, 444, 256, 108]}, "c": {"300 K": [452, 262, 112, 40], "600 K": [572, 376, 198, 76], "900 K": [644, 447, 259, 108]}}, "conductivity_over_relaxation_time_1e18_per_ohm_m_s": {"300 K": [0.064, 0.63, 6.0, 57], "600 K": [0.061, 0.6, 5.9, 57], "900 K": [0.059, 0.59, 5.8, 56]}, "conductivity_over_relaxation_time_by_axis_1e18_per_ohm_m_s": {"a": {"300 K": [0.067, 0.66, 6.2, 58], "600 K": [0.062, 0.62, 6.0, 57], "900 K": [0.06, 0.6, 5.9, 57]}, "c": {"300 K": [0.059, 0.59, 5.7, 56], "600 K": [0.057, 0.57, 5.6, 55], "900 K": [0.056, 0.56, 5.6, 55]}}, "undoped_seebeck_coefficient_microvolt_per_K": {"900 K": -174}, "undoped_seebeck_coefficient_with_scattering_by_density_of_states_microvolt_per_K": {"900 K": -340}, "undoped_seebeck_coefficient_by_axis_microvolt_per_K": {"a": {"900 K": -124}, "c": {"900 K": -265}}, "undoped_conductivity_over_relaxation_time_1e18_per_ohm_m_s": {"900 K": 8.1e-05}, "undoped_conductivity_over_relaxation_time_by_axis_1e18_per_ohm_m_s": {"a": {"900 K": 7.8e-05}, "c": {"900 K": 8.6e-05}}, "undoped_carriers_of_each_sign_per_cm3": {"900 K": 600000000000000.0}, "fermi_level_below_the_valence_band_top_eV": {"300 K": [-0.05, 0.01, 0.11, 0.36], "600 K": [-0.18, -0.06, 0.08, 0.36], "900 K": [-0.34, -0.16, 0.03, 0.34]}, "conductivity_mass_in_electron_masses": {"300 K": [0.44, 0.44, 0.47, 0.49], "600 K": [0.46, 0.47, 0.48, 0.5], "900 K": [0.48, 0.48, 0.49, 0.5]}, "seebeck_mass_in_electron_masses": {"300 K": [0.69, 0.73, 0.88, 1.3], "600 K": [0.9, 0.91, 1.0, 1.3], "900 K": [1.1, 1.1, 1.1, 1.3]}, "highest_power_factor_over_relaxation_time_1e10_W_per_m_K2_s": {"300 K": 9.5, "600 K": 33, "900 K": 66}, "doping_at_that_power_factor_per_cm3": {"300 K": 6e+20, "600 K": 7e+20, "900 K": 1e+21}, "seebeck_coefficient_at_that_power_factor_microvolt_per_K": {"300 K": 51, "600 K": 89, "900 K": 108}, "with_a_coefficient_of_at_least_100_microvolt_per_K": {"highest_power_factor_over_relaxation_time_1e10_W_per_m_K2_s": {"300 K": 7.7, "600 K": 33}, "doping_at_that_power_factor_per_cm3": {"300 K": 1e+20, "600 K": 6e+20}, "seebeck_coefficient_at_that_power_factor_microvolt_per_K": {"300 K": 101, "600 K": 101}}, "gap_of_these_bands_eV": 1.81}, "structure": {"cell": {"a": 3.929, "c": 5.559}, "sites": [["Ga", "2g", 0, 0.5, 0.2585], ["As", "1a", 0, 0, 0], ["P", "1c", 0.5, 0.5, 0.5]], "relaxed_in": "r²SCAN", "starting_structure": "an ordered model of a disordered alloy, made by putting other elements into a structure from the Materials Project or the Crystallography Open Database and relaxing it with the learned potential PET-OMat"}, "ground_state": {"method": "r²SCAN", "program": "dft", "energy_above_hull_meV_per_atom": 8, "magnetic_order": "none"}, "notes_on_the_results": {"notes": ["The bands are r²SCAN's, corrected by a fit to HSE06's own levels at 63 k-points. Near the edges the fit misses a point that is left out of it by about 4 meV, on average.", "The bands have a gap of 1.81 eV, against a gap of 1.47 eV in r²SCAN with spin–orbit coupling.", "Within 0.3 eV of their top, the valence bands have maxima at Γ (one valley), at Γ (one valley, 0.03 eV lower) and at Γ (one valley, 0.26 eV lower).", "The sums count the calculated bands' states within 1.2 eV of the band edges, with BoltzTraP2's limit on the Fermi function's argument (fd._FD_XMAX) set to 60. For the second set, our script finds the mean squared velocity at each energy in bins of 0.005 meV, on up to eight randomly shifted k-meshes.", "BoltzTraP2 interpolated the bands from 363 k-points that symmetry leaves distinct, and misses further points near the edges by about 1 meV. As a check, the sums were repeated with those further points in the interpolation, with other random shifts. That changes the given tables of Seebeck coefficients and conductivities by 1% or less, with a coefficient's size taken as at least 86 μV/K and at most 500.", "The undoped values hang on the gap, and the coefficient above all on the assumption that electrons and holes have the same relaxation time. At 900 K they hold only for a perfect crystal, since a real one's defects can outnumber so few carriers. At 300 and 600 K so few carriers cross the gap that they aren't given.", "The highest power factor is sought among the dopings of 10¹⁷ to 10²¹ per cm³ that give the coefficient the carriers' own sign, and leave the Fermi level within 0.5 eV of the gap. At 900 K it is still rising at one of those limits. At 300 and 600 K its coefficient is under 100 μV/K in size, so the carriers' own conduction of heat would leave a poor thermoelectric."], "on_the_method": {"known_error": "In our only tests with gaps over 1 eV in r²SCAN, on three oxides and TiCoSb, whose gaps reach 2.2 eV, it fell short of all 14 measured coefficients, typically by a third."}}, "run_times": {"this_property": ["r²SCAN+SOC single point with band energies, 3 runs (4 atoms, 96 k-points): from 11 s (bands at 15 k-points) to 18 s (bands at 60 k-points) on 4 vCPUs, summing to 41 s.", "r²SCAN+SOC single point with band energies, 2 runs (4 atoms, 96 k-points): 11 s (bands at 162 k-points) and 17 s (bands at 203 k-points) on 16 vCPUs (AMD EPYC).", "Gaussian-process model of a hybrid's correction to the bands, 3 runs: 1 to 2 s each on 4 vCPUs (AMD EPYC), summing to 5 s.", "HSE06+SOC single point with band energies, 2 runs (4 atoms, 64 k-points, light settings): 38 s (bands at 20 k-points) and 54 s (bands at 28 k-points) on 16 vCPUs (AMD EPYC).", "BoltzTraP2, band interpolation and Boltzmann transport, 2 runs (4 atoms, 14 bands): 34 s (399 irreducible k-points) and 36 s (363 irreducible k-points) on 4 vCPUs (AMD EPYC).", "BoltzTraP2, band interpolation and search for valleys (4 atoms, 14 bands, 363 irreducible k-points): 25 s on 4 vCPUs (AMD EPYC).", "Together these used 41 vCPU-minutes."]}}